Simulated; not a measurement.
{"formula": "C12H18O7", "space_group": "P-1", "property": "relaxed structure and formation energy", "method": {"name": "r²SCAN+rVV10", "program": "dft", "known_error": "On molecular and organic crystals with hydrogen in our tests, none with a Hubbard U, it put 14 formation energies 0.1 eV per atom below their measured enthalpies, and made volumes 5% too small, on average. Its competing phases and elements may have used any of our builds. Put on one zero, their energies agreed within 0.13 meV per atom in nine of ten, but about one magnetic run in fifty ended in another state."}, "notes": ["The hull is built from a list of measured and predicted phases of these elements, in the same method. Most of those were relaxed by a learned potential and then loosely by DFT, which in a few left the potential's cell as it was.", "The formation energy leaves out zero-point energy, which matters with so much hydrogen.", "The cohesive energy is relative to free atoms, and not to free molecules.", "An organic compound can lie far above the hull and still keep, since its bonds change only over high barriers.", "The groups are judged by their atoms' distances, and leave out bonds to metals.", "A label such as C1 counts that element's sites, in the structure's order.", "The formation energy is relative to graphite, H₂ molecules and O₂ molecules.", "Our list of phases has no other structure of this formula, so none was compared.", "In a crystal of molecules, the gap in r²SCAN+rVV10 was typically 35 to 45% narrower than by G₀W₀ in our tests."], "structure": {"cell": {"a": 7.75, "b": 9.447, "c": 9.807, "alpha": 71.11, "beta": 73, "gamma": 88.83}, "sites": [["C", "2i", 0.0059, 0.1577, 0.2008], ["C", "2i", 0.0967, 0.7262, 0.8884], ["C", "2i", 0.1128, 0.3833, 0.6085], ["C", "2i", 0.1244, 0.9521, 0.6555], ["C", "2i", 0.113, 0.0697, 0.1037], ["C", "2i", 0.1377, 0.2366, 0.2473], ["C", "2i", 0.369, 0.3708, 0.6953], ["C", "2i", 0.3768, 0.1226, 0.88], ["C", "2i", 0.3754, 0.785, 0.3622], ["C", "2i", 0.4044, 0.2126, 0.3188], ["C", "2i", 0.4055, 0.6668, 0.1598], ["C", "2i", 0.4932, 0.2612, 0.7635], ["H", "2i", -0.0043, 0.3528, 0.0098], ["H", "2i", 0.0063, 0.3015, 0.6239], ["H", "2i", 0.0517, 0.037, 0.5941], ["H", "2i", 0.0608, 0.4602, 0.6702], ["H", "2i", 0.1712, 0.6634, 0.8172], ["H", "2i", 0.1913, 0.7836, 0.9201], ["H", "2i", 0.1743, 0.4449, 0.4886], ["H", "2i", 0.1972, 0.891, 0.5821], ["H", "2i", 0.2208, 1.0092, 0.6859], ["H", "2i", 0.2853, 0.8626, 0.315], ["H", "2i", 0.2971, 0.6864, 0.4515], ["H", "2i", 0.3438, 0.2332, 0.4251], ["H", "2i", 0.3169, 0.7458, 0.1123], ["H", "2i", 0.3244, 0.566, 0.2424], ["H", "2i", 0.4672, 0.3178, 0.2314], ["H", "2i", 0.4493, 0.8414, 0.4117], ["H", "2i", 0.5029, 0.1296, 0.3294], ["H", "2i", 0.5003, 0.3656, 0.93], ["O", "2i", 0.0883, 0.9388, 0.1253], ["O", "2i", 0.1232, 0.3594, 0.2605], ["O", "2i", 0.2452, 0.2963, 0.6682], ["O", "2i", 0.2437, 0.1675, 0.9829], ["O", "2i", 0.2686, 0.149, 0.2768], ["O", "2i", 0.3814, 0.505, 0.6676], ["O", "2i", 0.3978, -0.0046, 0.8857]], "relaxed_in": "r²SCAN+rVV10", "before_relaxation": {"source": "a measured one from the Crystallography Open Database", "space_group": "P-1", "cell": {"a": 8.052, "b": 9.627, "c": 10.017, "alpha": 72.38, "beta": 73.2, "gamma": 88.54}, "sites": [["C", "2i", 0.0181, 0.1668, 0.1939], ["C", "2i", 0.0773, 0.7205, 0.8959], ["C", "2i", 0.1098, 0.3802, 0.6252], ["C", "2i", 0.11, 0.9359, 0.669], ["C", "2i", 0.1204, 0.0775, 0.1018], ["C", "2i", 0.1433, 0.2418, 0.2424], ["C", "2i", 0.3593, 0.3648, 0.7075], ["C", "2i", 0.3708, 0.1255, 0.882], ["C", "2i", 0.3954, 0.7877, 0.354], ["C", "2i", 0.3968, 0.2144, 0.3183], ["C", "2i", 0.4205, 0.6714, 0.1552], ["C", "2i", 0.4802, 0.2601, 0.7691], ["H", "2i", 0.0066, 0.3418, 0.019], ["H", "2i", 0.0315, 0.3182, 0.6086], ["H", "2i", 0.046, 0.0055, 0.6159], ["H", "2i", 0.0459, 0.4254, 0.696], ["H", "2i", 0.1408, 0.6629, 0.8374], ["H", "2i", 0.1564, 0.7688, 0.9258], ["H", "2i", 0.1659, 0.4543, 0.5348], ["H", "2i", 0.1739, 0.8806, 0.608], ["H", "2i", 0.1895, 0.9865, 0.6965], ["H", "2i", 0.3224, 0.8586, 0.3141], ["H", "2i", 0.3246, 0.7044, 0.4255], ["H", "2i", 0.3435, 0.2428, 0.4041], ["H", "2i", 0.3476, 0.7413, 0.1137], ["H", "2i", 0.3499, 0.5871, 0.2251], ["H", "2i", 0.4576, 0.2981, 0.2398], ["H", "2i", 0.4613, 0.8302, 0.3996], ["H", "2i", 0.4774, 0.1416, 0.3393], ["H", "2i", 0.4979, 0.3572, 0.9212], ["O", "2i", 0.1006, 0.9513, 0.1217], ["O", "2i", 0.1319, 0.3611, 0.2525], ["O", "2i", 0.2404, 0.2961, 0.6777], ["O", "2i", 0.2464, 0.17, 0.9842], ["O", "2i", 0.2646, 0.1569, 0.2753], ["O", "2i", 0.3696, 0.4947, 0.6837], ["O", "2i", 0.3885, 0.0024, 0.8853]]}}, "values": {"formation_energy_eV_per_atom": -0.459, "energy_above_hull_meV_per_atom": 182, "cohesive_energy_eV_per_atom": 4.63, "band_gap_eV": 4.16, "gap_is_direct": true, "least_direct_gap_eV": 4.16, "density_g_per_cm3": 1.41, "volume_Å3_per_atom": 8.75, "magnetic_order": "none", "covalent_groups_of_non_metals_per_formula_unit": {"C12H18O7": 1}, "dimensions_of_bonding": 0, "is_polar": false, "nearest_neighbours_Å": {"C–H": 1.09, "C–O": 1.19, "C–C": 1.52}, "neighbours": {"C1 and C12": "4 C at 1.52 to 1.53 Å", "C2, C4, C9 and C11": "3 H at 1.09 Å and 1 C at 1.53 Å", "C3 and C10": "3 H at 1.09 Å and 1 O at 1.44 Å", "C5 and C8": "2 O (1 at 1.19 and 1 at 1.38 Å) and 1 C at 1.52 Å", "C6 and C7": "2 O at 1.21 to 1.34 Å (124 to 125° apart) and 1 C at 1.53 Å", "H1, H2, H3, H4, H5, H6, H7, H8, H9, H10, H11, H12, H13, H14, H15, H16, H17 and H18": "1 C at 1.09 Å", "O1, O2, O6 and O7": "1 C at 1.19 to 1.21 Å", "O3, O4 and O5": "2 C at 1.33 to 1.44 Å (116 to 124° apart)"}, "lowest_mixture_of_other_formulas": [{"formula": "H2O", "space_group": "R-3", "share_of_atoms": 0.568, "formation_energy_eV_per_atom": -1.067, "structure_is_from": "the Materials Project"}, {"formula": "C", "share_of_atoms": 0.297}, {"formula": "CH4", "space_group": "I-43m", "share_of_atoms": 0.135, "formation_energy_eV_per_atom": -0.258, "structure_is_from": "the Materials Project"}], "energy_above_that_mixture_meV_per_atom": 182}, "measured": ["Measured at 301 K: a = 8.052 Å, b = 9.627 Å, c = 10.017 Å, α = 72.38°, β = 73.20° and γ = 88.54° (Graham et al., Acta Crystallographica C, 1996; COD 2004489). The relaxed volume is 8.4% smaller. In the measured cell, the relaxed fractional coordinates put every atom but H within 0.19 Å of its measured place, and every H within 0.49 Å. A measured place of H is often rough, above all where it was found with X-rays, which hardly see H and put it too near the atom that it is bonded to. One C atom's 2 nearest O in the measured crystal lie at a mean of 1.25 Å, and in the relaxed one the same atoms lie at a mean of 1.27 Å. Either the calculation or the measurement may be at fault, since published coordinates are often much less sure than the cell."], "notes_on_the_results": {"notes": ["DFT reaches this structure both by itself and after a learned potential has taken the relaxation's first steps. No distortion of lower symmetry was looked for, except any that an order of spins or orbitals brings, so the crystal may be unstable against one.", "Its volume ends 8% smaller than in the measured structure from which it began. The calculation leaves out thermal and zero-point expansion.", "The strongest bonds, judged by their lengths, form separate C₁₂H₁₈O₇ groups, and the shortest contact between those is H–H at 2.26 Å. Between atoms other than H it is O–O at 3.05 Å.", "No moments survive from a start with parallel spins.", "The band gap is direct, at the zone-boundary point k = (0, 0.5, 0.5). Here k is in the reciprocal axes of the conventional cell."]}, "run_times": {"relaxation_and_ground_state": ["The learned potential PET-MAD, first guess at the structure, which DFT may not use (74 atoms): 37 s on 4 vCPUs (Intel Xeon).", "r²SCAN+rVV10 single point, 2 runs (74 atoms, 18 k-points, spin-polarised): 17 s each on 16 vCPUs (AMD EPYC).", "r²SCAN+rVV10 relaxation, 3 runs (74 atoms): from 28 s (72 k-points, 2 steps) to 39 s (12 k-points, 11 steps) on 16 vCPUs, summing to 1.8 min.", "r²SCAN+rVV10 single point with band energies, 3 runs (74 atoms, 18 k-points): from 17 s (bands at 30 k-points) to 30 s (bands at 78 k-points) on 16 vCPUs (AMD EPYC), summing to 66 s.", "Together these used 57 vCPU-minutes."]}}